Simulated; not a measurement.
{"material": "amorphous Ti₀.₈Hf₀.₂O₂ on monolayer WSe₂", "family": "amorphous insulators on monolayer channels", "design": {"channel": "WSe2", "host": "Ti", "guest": "Hf", "share": 0.2, "nitrogen": 0}, "what": "one periodic stack of amorphous Ti₀.₈Hf₀.₂O₂ and monolayer WSe₂, with two interfaces", "formula": "Hf8Ti32W12H8O84Se24", "method": "A stack is periodic, with one perfect trigonal prismatic sheet of 12 formula units between the two faces of a film of the insulator. The film was melted and quenched alone by the learned potential PET-MAD, with every mass set to 25 u, and four hydrogens on each face, which extra anions balance (two H₂O in an oxide). Restraints kept it within 21 Å, the anions apart, and each hydrogen on an anion near its face. That potential, with D3's dispersion, laid the sheet on the film and set the stack's height. Then r²SCAN+rVV10 relaxed its atoms for up to about eight steps at Γ, and r²SCAN at one other k-point lined up the sheet and the film's middle by the potentials at their atoms. The insulator's edges are medians over 6 cells of the glass alone, which PET-MAD quenched and r²SCAN relaxed. They are from PBE0 with 1/ε∞ of exact exchange, in one snapshot of PET-MAD's zero-point and 300 K vibrations. The sheet is cut from the 2H crystal, as r²SCAN+rVV10 relaxes that. Its edges are the free sheet's in HSE06, each moved as spin–orbit coupling moves r²SCAN's. The code is our DFT code, but for the crystal, the spin–orbit shifts and the glass's ε∞, which are VASP's.", "check_against_measurements": {"summary": "This method failed its check, against 20 barriers for holes by photoemission on MoS₂ and WS₂ of one or more layers. A change of insulator was 1.31 eV off (root mean square), where 0.5 was allowed and predicting no change gives 1.28. The values were 1.0 eV off, and the worst, one each of TiO₂ and ZnO, 2.5 eV. Three changes of channel on silica were 0.95 eV off, against 0.57. Six conduction edges by internal photoemission were from 0.4 eV too low to 1.4 eV too high. These figures are from before hydrogen was tethered to the anions in the melt. The channel's gap, which the barrier for electrons subtracts, is unchecked, as are the density, the permittivity and the bonds.", "properties": {}}, "caveats": ["The barriers rest on the dipoles of the film's faces, which the potential and the assumed amount of hydrogen set, and the standard errors leave that out. The potential feels no long-range field, and nothing keeps a film unpolarised. So a stack's barriers are for the film's middle, between faces whose own can differ by 2 eV. An insulator that is grown on a sheet may meet it quite differently, and its screening of the sheet's gap isn't included.", "A stack has a gap if r²SCAN gives it over 0.3 eV at its one k-point. The others are averaged in, and the mean is unsound if they are the majority.", "By our own rule, a cell is partly crystallised if its cations' strongest Bragg peak is over half a perfect crystal's. Glassy ones have 0.15 to 0.4 of it, and some lie between.", "The hybrid's gaps of these glasses can miss those of real films by about 2 eV either way. Silica's is 9.9 eV against a measured 8.9 (Afanas'ev and Stesmans, 2000).", "The quick quench leaves defects in some films, such as molecules of water, or silicon with under four anions."], "this_stack": {"electron_barrier_ev": 0.085, "hole_barrier_ev": 2.958, "r2scan_gap_at_one_k_point_ev": 1.28}, "mean_of_all_stacks": {"electron_barrier_ev": -0.067, "hole_barrier_ev": 3.11, "percent_with_a_gap": 100.0}, "partly_crystallised": false, "strongest_bragg_peak_of_the_cations": 0.263, "closest_pair_across_without_hydrogen": {"atoms": "Se–O", "angstrom": 2.96}, "hydrogens_on_no_anion": 0, "oxygens_with_two_or_more_hydrogens": 1, "quench_ps": 13.8, "structure_from_learned_potential": {"lattice_angstrom": [[11.424, 0.0, 0.0], [-5.712, 9.894, 0.0], [0.0, 0.0, 23.871]], "sites_fractional": [["W", 0.1911, 0.672, 0.0743], ["Se", 0.8576, 0.3388, 0.0048], ["Se", 0.8586, 0.3398, 0.1446], ["W", 0.3585, 0.0063, 0.0746], ["Se", 0.0249, 0.6728, 0.0048], ["Se", 0.0249, 0.6717, 0.1446], ["W", 0.1915, 0.1726, 0.074], ["Se", 0.8621, 0.8405, 0.0058], ["Se", 0.8591, 0.8386, 0.1445], ["W", 0.3575, 0.5061, 0.0732], ["Se", 0.0249, 0.1728, 0.0046], ["Se", 0.0265, 0.1742, 0.1444], ["W", 0.525, 0.8388, 0.0743], ["Se", 0.1907, 0.5062, 0.004], ["Se", 0.1923, 0.5061, 0.1435], ["W", 0.5246, 0.3389, 0.0739], ["Se", 0.1921, 0.0055, 0.0047], ["Se", 0.1928, 0.0076, 0.1445], ["W", 0.6935, 0.6731, 0.0739], ["Se", 0.3581, 0.3389, 0.0038], ["Se", 0.3578, 0.3407, 0.1425], ["W", 0.861, 0.0064, 0.0752], ["Se", 0.5265, 0.6735, 0.004], ["Se", 0.5255, 0.6715, 0.1422], ["W", 0.6919, 0.1733, 0.0751], ["Se", 0.3587, 0.8393, 0.0048], ["Se", 0.3582, 0.8389, 0.1438], ["W", 0.8583, 0.5058, 0.0746], ["Se", 0.5256, 0.1718, 0.0048], ["Se", 0.5248, 0.1735, 0.1443], ["W", 0.0268, 0.8396, 0.0752], ["Se", 0.6922, 0.5058, 0.0045], ["Se", 0.6906, 0.5056, 0.1438], ["W", 0.0249, 0.3398, 0.0743], ["Se", 0.6937, 0.0057, 0.0066], ["Se", 0.6922, 0.0057, 0.1442], ["Ti", 0.04, 0.6931, 0.8269], ["O", 0.0177, 0.5154, 0.6388], ["O", 0.0386, 0.38, 0.7487], ["Ti", 0.8163, 0.6993, 0.7279], ["Ti", 0.6191, 0.114, 0.8188], ["O", 0.95, 0.5435, 0.3664], ["Ti", 0.9089, 0.1244, 0.5983], ["Ti", 0.384, 0.4006, 0.4969], ["O", 0.5241, 0.8106, 0.2584], ["O", 0.893, 0.9439, 0.4688], ["Ti", 0.0956, 0.9573, 0.6317], ["O", 0.7794, 0.365, 0.7131], ["Ti", 0.6692, 0.4212, 0.6589], ["O", 0.339, 0.3968, 0.3505], ["O", 0.3428, 0.3349, 0.5815], ["O", 0.6459, 0.3831, 0.59], ["Ti", 0.0358, 0.7597, 0.535], ["O", 0.5201, 0.2181, 0.6637], ["O", 0.9706, 0.5844, 0.5409], ["O", 0.9767, 0.2787, 0.6502], ["O", 0.3686, 0.5252, 0.2454], ["O", 0.1883, 0.6528, 0.709], ["O", 0.3313, 0.9338, 0.7189], ["O", 0.7849, 0.1887, 0.5704], ["O", 0.9068, 0.3002, 0.3048], ["O", 0.212, 0.7261, 0.8188], ["O", 0.4519, 0.9433, 0.8173], ["O", 0.6698, 0.3764, 0.3879], ["O", 0.7206, 0.0751, 0.4797], ["O", 0.2602, 0.5899, 0.5627], ["O", 0.6265, 0.9394, 0.3778], ["O", 0.8314, 0.6047, 0.6661], ["O", 0.0111, 0.8189, 0.863], ["O", 0.7798, 0.634, 0.4025], ["O", 0.7642, 0.3758, 0.488], ["Hf", 0.8413, 0.2176, 0.7145], ["Ti", 0.7479, 0.9696, 0.4315], ["O", 0.6237, 0.0987, 0.7378], ["O", 0.7311, 0.791, 0.6913], ["Ti", 0.8958, 0.9717, 0.7088], ["O", 0.1234, 0.4332, 0.3727], ["O", 0.1453, 0.3989, 0.863], ["O", 0.9027, 0.0647, 0.3797], ["O", 0.2742, 0.0699, 0.5217], ["Ti", 0.12, 0.4563, 0.6811], ["O", 0.3505, 0.5529, 0.4631], ["O", 0.4132, 0.9364, 0.317], ["Ti", 0.5967, 0.8382, 0.6678], ["Hf", 0.2933, 0.9829, 0.3587], ["O", 0.6426, 0.8011, 0.4773], ["O", 0.9942, 0.8742, 0.6984], ["Ti", 0.7219, 0.6901, 0.3306], ["O", 0.3393, 0.6785, 0.3633], ["O", 0.2706, 0.0715, 0.6307], ["O", 0.134, 0.0352, 0.4073], ["O", 0.5012, 0.5585, 0.5472], ["O", 0.2242, 0.2653, 0.4735], ["Ti", 0.4887, 0.0538, 0.6846], ["Ti", 0.8364, 0.2748, 0.4902], ["O", 0.0031, 0.9082, 0.5584], ["Ti", 0.4861, 0.8331, 0.3326], ["O", 0.4237, 0.3089, 0.2624], ["Ti", 0.2915, 0.2364, 0.3115], ["Ti", 0.1096, 0.5523, 0.5234], ["Ti", 0.9127, 0.9071, 0.8526], ["O", 0.8214, 0.2412, 0.8059], ["O", 0.4976, 0.3286, 0.5028], ["O", 0.7102, 0.5503, 0.7702], ["Ti", 0.425, 0.4987, 0.623], ["O", 0.0122, 0.1469, 0.5424], ["O", 0.9915, 0.0909, 0.8597], ["Ti", 0.0298, 0.0153, 0.3476], ["O", 0.5659, 0.6872, 0.3537], ["O", 0.4059, 0.1961, 0.3544], ["O", 0.0894, 0.7857, 0.6212], ["O", 0.0981, 0.1953, 0.3151], ["Ti", 0.0281, 0.6552, 0.6736], ["O", 0.6669, 0.0528, 0.8817], ["Ti", 0.323, 0.7891, 0.7533], ["Hf", 0.4409, 0.6891, 0.5256], ["O", 0.0127, 0.3753, 0.5089], ["Hf", 0.774, 0.4231, 0.7933], ["Ti", 0.6277, 0.0259, 0.557], ["O", 0.9192, 0.523, 0.8495], ["O", 0.2772, 0.4645, 0.6678], ["O", 0.1824, 0.0348, 0.3037], ["O", 0.7753, 0.6608, 0.5172], ["O", 0.8602, 0.2732, 0.4083], ["O", 0.4756, 0.8801, 0.5199], ["O", 0.1502, 0.6196, 0.4516], ["O", 0.5116, 0.102, 0.549], ["Ti", 0.1505, 0.6039, 0.3796], ["Ti", 0.3575, 0.9617, 0.5058], ["O", 0.1486, 0.7784, 0.3611], ["Ti", 0.7865, 0.8235, 0.5217], ["O", 0.6104, 0.2644, 0.8277], ["O", 0.9725, 0.667, 0.7545], ["O", 0.3679, 0.9763, 0.4332], ["Hf", 0.6774, 0.4856, 0.4646], ["Hf", 0.434, 0.2187, 0.5798], ["O", 0.4799, 0.7956, 0.7265], ["O", 0.6591, 0.5301, 0.2991], ["O", 0.7746, 0.0296, 0.6766], ["Ti", 0.9942, 0.2606, 0.3535], ["O", 0.2113, 0.8012, 0.5284], ["O", 0.5423, 0.479, 0.6661], ["Ti", 0.9691, 0.7203, 0.3915], ["O", 0.4998, 0.7064, 0.6189], ["O", 0.0047, 0.0591, 0.6455], ["O", 0.513, 0.4904, 0.4329], ["O", 0.7538, 0.8389, 0.8903], ["O", 0.7447, 0.9377, 0.5747], ["Hf", 0.0031, 0.2505, 0.8209], ["O", 0.8604, 0.8601, 0.7808], ["O", 0.9296, 0.8247, 0.3426], ["O", 0.9489, 0.1266, 0.7521], ["O", 0.023, 0.794, 0.4595], ["Ti", 0.5712, 0.3452, 0.3178], ["Ti", 0.4113, 0.5478, 0.3889], ["O", 0.6839, 0.2979, 0.2927], ["Hf", 0.1061, 0.0706, 0.4909], ["Ti", 0.814, 0.3625, 0.3542], ["O", 0.7615, 0.813, 0.2733], ["O", 0.5453, 0.9696, 0.6334], ["H", 0.6866, 0.8205, 0.258], ["H", 0.4275, 0.6209, 0.2521], ["H", 0.4901, 0.8481, 0.2308], ["H", 0.4207, 0.4822, 0.2545], ["H", 0.4174, 0.9026, 0.8534], ["H", 0.1865, 0.4951, 0.8582], ["H", 0.7072, 0.8903, 0.8893], ["H", 0.7272, 0.1134, 0.9098]]}, "structure_after_r2scan": {"lattice_angstrom": [[11.424, 0.0, 0.0], [-5.712, 9.894, 0.0], [0.0, 0.0, 23.871]], "sites_fractional": [["W", 0.2776, 0.7458, 0.0711], ["Se", 0.945, 0.4126, 0.0014], ["Se", 0.9452, 0.4138, 0.1418], ["W", 0.4456, 0.081, 0.0714], ["Se", 0.1118, 0.7465, 0.0012], ["Se", 0.1117, 0.7462, 0.1413], ["W", 0.2788, 0.2468, 0.0715], ["Se", 0.9461, 0.9139, 0.002], ["Se", 0.9457, 0.9125, 0.1416], ["W", 0.4437, 0.5792, 0.0714], ["Se", 0.1121, 0.2467, 0.0016], ["Se", 0.1134, 0.2477, 0.1422], ["W", 0.6117, 0.9124, 0.072], ["Se", 0.2772, 0.579, 0.001], ["Se", 0.2776, 0.5802, 0.1413], ["W", 0.6121, 0.4133, 0.0709], ["Se", 0.2789, 0.0804, 0.0013], ["Se", 0.2789, 0.0803, 0.1417], ["W", 0.7784, 0.7463, 0.0712], ["Se", 0.4446, 0.4131, 0.0011], ["Se", 0.4463, 0.4141, 0.1408], ["W", 0.9472, 0.0806, 0.0723], ["Se", 0.61, 0.7457, 0.0023], ["Se", 0.6114, 0.7447, 0.1415], ["W", 0.7785, 0.2474, 0.072], ["Se", 0.4454, 0.9133, 0.0018], ["Se", 0.4442, 0.9133, 0.1409], ["W", 0.945, 0.5797, 0.0712], ["Se", 0.6124, 0.2464, 0.0012], ["Se", 0.6116, 0.2475, 0.1417], ["W", 0.1127, 0.9135, 0.0715], ["Se", 0.7788, 0.5804, 0.0009], ["Se", 0.7784, 0.5796, 0.1413], ["W", 0.1114, 0.413, 0.0716], ["Se", 0.7803, 0.0803, 0.0032], ["Se", 0.7791, 0.0801, 0.142], ["Ti", 0.0193, 0.671, 0.8281], ["O", 0.9797, 0.4898, 0.6431], ["O", 0.014, 0.3595, 0.7493], ["Ti", 0.7911, 0.6773, 0.7329], ["Ti", 0.5944, 0.0852, 0.821], ["O", 0.9244, 0.5192, 0.3665], ["Ti", 0.8838, 0.1034, 0.5993], ["Ti", 0.36, 0.3808, 0.4958], ["O", 0.5347, 0.8194, 0.2619], ["O", 0.8644, 0.92, 0.4697], ["Ti", 0.067, 0.9348, 0.6316], ["O", 0.7502, 0.342, 0.7172], ["Ti", 0.642, 0.3988, 0.6614], ["O", 0.3113, 0.3758, 0.3528], ["O", 0.3163, 0.3112, 0.5837], ["O", 0.62, 0.3617, 0.5923], ["Ti", 0.0153, 0.7389, 0.5361], ["O", 0.493, 0.1933, 0.6645], ["O", 0.9513, 0.5621, 0.5399], ["O", 0.9492, 0.2577, 0.6508], ["O", 0.3819, 0.5348, 0.2556], ["O", 0.1626, 0.6322, 0.7078], ["O", 0.3046, 0.9108, 0.7182], ["O", 0.7604, 0.1678, 0.57], ["O", 0.8736, 0.2748, 0.3043], ["O", 0.1886, 0.6986, 0.8176], ["O", 0.4215, 0.9193, 0.816], ["O", 0.6417, 0.3575, 0.3882], ["O", 0.6963, 0.0513, 0.4804], ["O", 0.2318, 0.5691, 0.5613], ["O", 0.5889, 0.9216, 0.3824], ["O", 0.8017, 0.5834, 0.6698], ["O", 0.9992, 0.8024, 0.8626], ["O", 0.7575, 0.6151, 0.4046], ["O", 0.7395, 0.3554, 0.4887], ["Hf", 0.8167, 0.1963, 0.7163], ["Ti", 0.7165, 0.9427, 0.4313], ["O", 0.5994, 0.0757, 0.7397], ["O", 0.7049, 0.7713, 0.6948], ["Ti", 0.8705, 0.9493, 0.7111], ["O", 0.0909, 0.4073, 0.3722], ["O", 0.1172, 0.3826, 0.8638], ["O", 0.8697, 0.0387, 0.3798], ["O", 0.2512, 0.0524, 0.52], ["Ti", 0.092, 0.4373, 0.6821], ["O", 0.329, 0.5374, 0.4619], ["O", 0.3857, 0.9164, 0.3149], ["Ti", 0.5756, 0.8188, 0.6669], ["Hf", 0.2652, 0.962, 0.3562], ["O", 0.6152, 0.7767, 0.4797], ["O", 0.9672, 0.8516, 0.6984], ["Ti", 0.7055, 0.6768, 0.3353], ["O", 0.316, 0.6549, 0.3599], ["O", 0.2425, 0.0477, 0.6296], ["O", 0.0985, 0.0147, 0.4046], ["O", 0.4691, 0.5327, 0.5477], ["O", 0.1984, 0.2442, 0.4742], ["Ti", 0.4651, 0.031, 0.6864], ["Ti", 0.8087, 0.251, 0.4891], ["O", 0.9806, 0.8878, 0.5582], ["Ti", 0.4622, 0.8177, 0.3314], ["O", 0.3922, 0.2929, 0.2635], ["Ti", 0.2611, 0.2156, 0.3126], ["Ti", 0.0845, 0.5264, 0.5188], ["Ti", 0.9005, 0.8905, 0.8549], ["O", 0.7973, 0.2212, 0.8076], ["O", 0.4731, 0.3087, 0.5042], ["O", 0.6885, 0.5291, 0.775], ["Ti", 0.3973, 0.4743, 0.624], ["O", 0.9852, 0.1222, 0.5427], ["O", 0.9728, 0.0728, 0.8602], ["Ti", 0.9927, 0.9868, 0.3432], ["O", 0.5532, 0.6774, 0.3601], ["O", 0.3781, 0.1753, 0.3537], ["O", 0.06, 0.7618, 0.6212], ["O", 0.066, 0.1718, 0.3151], ["Ti", 0.0, 0.6352, 0.6758], ["O", 0.6433, 0.0104, 0.8779], ["Ti", 0.299, 0.7676, 0.753], ["Hf", 0.415, 0.6691, 0.5266], ["O", 0.9866, 0.3485, 0.5051], ["Hf", 0.7448, 0.3944, 0.7982], ["Ti", 0.6016, 0.006, 0.5574], ["O", 0.8956, 0.5012, 0.8501], ["O", 0.25, 0.4459, 0.667], ["O", 0.1526, 0.0133, 0.3027], ["O", 0.7491, 0.6387, 0.5187], ["O", 0.8254, 0.2486, 0.4075], ["O", 0.4515, 0.8609, 0.5192], ["O", 0.1283, 0.6032, 0.449], ["O", 0.4874, 0.0828, 0.5484], ["Ti", 0.1278, 0.5813, 0.3766], ["Ti", 0.3348, 0.9447, 0.504], ["O", 0.1262, 0.7556, 0.3611], ["Ti", 0.7608, 0.802, 0.5235], ["O", 0.584, 0.2343, 0.8319], ["O", 0.9524, 0.6529, 0.756], ["O", 0.3396, 0.9582, 0.4313], ["Hf", 0.652, 0.4643, 0.4653], ["Hf", 0.4069, 0.1964, 0.5805], ["O", 0.4569, 0.7777, 0.725], ["O", 0.6314, 0.5189, 0.3006], ["O", 0.7501, 0.0093, 0.6783], ["Ti", 0.9601, 0.2345, 0.353], ["O", 0.1914, 0.7868, 0.5292], ["O", 0.514, 0.4553, 0.6686], ["Ti", 0.9492, 0.6945, 0.3939], ["O", 0.4766, 0.6863, 0.6179], ["O", 0.9773, 0.0369, 0.6465], ["O", 0.4881, 0.4681, 0.4335], ["O", 0.7408, 0.8123, 0.8908], ["O", 0.7179, 0.916, 0.5774], ["Hf", 0.979, 0.2316, 0.823], ["O", 0.8431, 0.8426, 0.7823], ["O", 0.9161, 0.7946, 0.3434], ["O", 0.9235, 0.1067, 0.7535], ["O", 0.0032, 0.7764, 0.4612], ["Ti", 0.5419, 0.332, 0.318], ["Ti", 0.3903, 0.5324, 0.388], ["O", 0.6549, 0.2859, 0.292], ["Hf", 0.0803, 0.0488, 0.4891], ["Ti", 0.7829, 0.3412, 0.3532], ["O", 0.7691, 0.8352, 0.2905], ["O", 0.5229, 0.9514, 0.6335], ["H", 0.6961, 0.8419, 0.2717], ["H", 0.4569, 0.6189, 0.2435], ["H", 0.5223, 0.8709, 0.2326], ["H", 0.4121, 0.4697, 0.2537], ["H", 0.3863, 0.8774, 0.852], ["H", 0.1704, 0.4794, 0.8643], ["H", 0.6828, 0.8516, 0.8868], ["H", 0.6953, 0.0504, 0.9118]]}, "definitions": "The barrier for holes is the channel's valence edge less the insulator's, and that for electrons is the insulator's conduction edge less the channel's. By our own rule, the glass's valence edge passes over one filled level for every 20 anions, which in oxides usually puts it 0.2 to 0.7 eV under the highest, and with nitrogen can put it further. Its conduction edge passes over up to as many empty levels that are spread over fewer than ten atoms.", "run_times": ["r²SCAN and HSE06 on the channel in our DFT code, 2 runs (3 to 12 atoms): 24 to 45 s each on 16 vCPUs (AMD EPYC, Intel Xeon).", "melt, quench and vibrations of the glass with PET-MAD, 6 runs (105 atoms): 1,801 to 2,863 s each on 4 vCPUs (AMD EPYC).", "r²SCAN relaxation of the glass in our DFT code, 6 runs (105 atoms): 238 to 705 s each on 16 vCPUs (AMD EPYC, Intel Xeon).", "levels of the glass in our DFT code, once with HSE06 and twice with dielectric-dependent PBE0, 6 runs (105 atoms): 349 to 1,155 s each on 16 vCPUs (AMD EPYC, Intel Xeon).", "melt and quench of the film with PET-MAD, 16 runs (132 atoms): 1,188 to 2,340 s each on 4 vCPUs (AMD EPYC, Intel Xeon).", "relaxation of the sheet on the film with PET-MAD and D3, 16 runs (168 atoms): 568 to 807 s each on 4 vCPUs (AMD EPYC).", "r²SCAN+rVV10 relaxation of the stack in our DFT code, 16 runs (168 atoms): 85 to 200 s each on 16 vCPUs (AMD EPYC, Intel Xeon)."]}